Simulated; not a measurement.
{"formula": "La5AgSn3", "space_group": "P6_3/mcm", "property": "relaxed structure and formation energy", "method": {"name": "r²SCAN", "program": "dft", "known_error": "On alloys and other crystals with few anions or none in our tests, it missed measured formation enthalpies by 0.05 eV per atom and volumes by 1.5% on average. Its competing phases and elements may have used any of our builds. Put on one zero, their energies agreed within 0.13 meV per atom in nine of ten, but about one magnetic run in fifty ended in another state."}, "notes": ["A learned potential took the relaxation's first steps, and DFT finished it. No distortion of lower symmetry was looked for, except any that an order of spins or orbitals brings, so the crystal may be unstable against one.", "The values with spin–orbit coupling rest on a further run, with no atom moved and the spins started along c. All the others leave it out.", "The hull is built from a list of measured and predicted phases of these elements, in the same method. Most of those were relaxed by a learned potential and then loosely by DFT, which in a few left the potential's cell as it was.", "In our tests the cohesive energies of 22 transition metals missed by 0.4 eV per atom on average, and a compound carries its elements' errors in proportion.", "The states at the Fermi level are averaged over about 0.1 eV.", "A label such as La1 counts that element's sites, in the structure's order.", "The formation energy is relative to double hcp La, fcc Ag and grey Sn.", "Our list of phases has no other structure of this formula, so none was compared.", "r²SCAN puts grey tin, the reference for Sn, about 0.1 eV per atom too far below white tin, the metal (against the real difference in Mehl et al., arXiv:2010.07168). So a metal's formation energy can be about 0.1 eV too high for each Sn atom, as our fit to measured intermetallics also finds, with a wide scatter. That changes its energy above the hull only where elemental Sn is a competing phase.", "r²SCAN can give a metal moments that are too large, or that the real one lacks, and can choose the wrong order."], "values": {"formation_energy_eV_per_atom": -0.766, "energy_above_hull_meV_per_atom": 17, "cohesive_energy_eV_per_atom": 4.36, "band_gap_eV": 0.0, "states_at_fermi_level_per_eV_per_atom": 0.51, "unenhanced_sommerfeld_coefficient_mJ_per_K2_per_mol_of_atoms": 1.2, "density_g_per_cm3": 6.71, "volume_Å3_per_atom": 31.86, "magnetic_order": "ferromagnetic", "kind_of_order_is_decided_in_this_method": true, "net_moment_μB_per_formula_unit": 1.98, "formation_energy_with_spin_orbit_eV_per_atom": -0.769, "band_gap_with_spin_orbit_eV": 0.0, "states_at_fermi_level_with_spin_orbit_per_eV_per_atom": 0.52, "dimensions_of_bonding": 3, "is_polar": false, "nearest_neighbours_Å": {"La–Ag": 3.2, "La–Sn": 3.3, "La–La": 3.46}, "neighbours": {"La1": "8 La (2 at 3.46 and 6 at 3.97 Å) and 6 Sn at 3.52 Å", "La2": "2 Ag at 3.20 Å, 5 Sn (2 at 3.30, 1 at 3.39 and 2 at 3.60 Å) and 4 La at 3.97 Å", "Ag": "6 La at 3.20 Å and 2 Ag at 3.46 Å", "Sn": "9 La at 3.30 to 3.60 Å"}, "lowest_mixture_of_other_formulas": [{"formula": "La4Sn3", "space_group": "I-43d", "share_of_atoms": 0.778, "formation_energy_eV_per_atom": -0.931, "structure_is_by_analogy": true}, {"formula": "LaAg", "space_group": "Pnma", "share_of_atoms": 0.222, "formation_energy_eV_per_atom": -0.268, "structure_is_by_analogy": true}], "energy_above_that_mixture_meV_per_atom": 17}, "structure": {"cell": {"a": 9.776, "c": 6.929}, "sites": [["La", "4d", "1/3", "2/3", 0], ["La", "6g", 0.2758, 0, 0.25], ["Ag", "2b", 0, 0, 0], ["Sn", "6g", 0.623, 0, 0.25]], "relaxed_in": "r²SCAN", "before_relaxation": {"source": "a guess, made by putting other elements into another crystal's structure, and relaxing or resizing it with learned potentials", "space_group": "P6_3/mcm", "cell": {"a": 9.671, "c": 7.118}, "sites": [["La", "4d", "1/3", "2/3", 0], ["La", "6g", 0.2716, 0, 0.25], ["Ag", "2b", 0, 0, 0], ["Sn", "6g", 0.6203, 0, 0.25]]}}, "notes_on_the_results": {"notes": ["The relaxed crystal is itself among the listed phases, one built by analogy with a form of Pr₅AgSn₃."]}, "run_times": {"relaxation_and_ground_state": ["The learned potential PET-MAD, first guess at the structure, which DFT may not use (18 atoms): 12 s on 4 vCPUs (AMD EPYC).", "r²SCAN single point, 2 runs (18 atoms): 21 s (96 k-points, light settings) and 39 s (36 k-points, spin-polarised) on 4 vCPUs (AMD EPYC).", "r²SCAN single point, 12 runs (spin-polarised): from 15 s (18 atoms, 96 k-points, light settings) to 4.8 min (36 atoms, 126 k-points) on 16 vCPUs, summing to 18 min.", "r²SCAN relaxation (18 atoms, 96 k-points, spin-polarised, 5 steps): 44 s on 16 vCPUs (Intel Xeon).", "r²SCAN single point, 3 runs (spin-polarised, light settings): from 75 s (18 atoms, 96 k-points) to 3.1 min (36 atoms, 48 k-points) on 16 vCPUs (AMD EPYC), summing to 6.6 min.", "r²SCAN single point with band energies (18 atoms, 252 k-points, bands at 68 k-points, spin-polarised): 81 s on 16 vCPUs (AMD EPYC).", "r²SCAN single point with density of states (18 atoms, 45 k-points, 360-point k-mesh for the density of states, spin-polarised): 28 s on 16 vCPUs (AMD EPYC).", "r²SCAN+SOC single point with density of states (18 atoms, 45 k-points, 360-point k-mesh for the density of states): 79 s on 16 vCPUs (AMD EPYC).", "Together these used 7.8 vCPU-hours."]}}